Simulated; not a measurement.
{"formula": "Sr6Y3Cu8FeO22", "space_group": "P2/m", "property": "magnetic ground state among collinear orders", "method": {"name": "r²SCAN+U (U = 2.5 eV on Fe)", "program": "dft", "known_error": "On oxides and halides with a U in our tests, it told rightly whether a magnet has a net moment or is an antiferromagnet in 158 of 184, missed measured ordered moments by 0.3 μB on average, and gave an order to 10 of 11 that really have none. Its competing phases and elements may have used any of our builds. Put on one zero, their energies agreed within 0.13 meV per atom in nine of ten, but about one magnetic run in fifty ended in another state."}, "notes": ["The moments are spins alone, and a site's is that within a sphere whose radius is about 0.4 of its atom's shortest bond.", "A label such as Cu1 counts that element's sites, in the structure's order."], "caution": "Some of these results are doubtful; see the notes after them.", "structure": {"cell": {"a": 11.508, "b": 3.736, "c": 11.968, "beta": 108.69}, "sites": [["Sr", "2m", 0.1069, 0, 0.3268], ["Sr", "2m", 0.2217, 0, 0.6731], ["Sr", "2m", 0.4383, 0, 0.3169], ["Y", "1a", 0, 0, 0], ["Y", "2m", 0.333, 0, 0.9973], ["Cu", "2n", 0.1158, 0.5, 0.8485], ["Cu", "2n", 0.2167, 0.5, 0.1502], ["Cu", "2n", 0.3379, 0.5, 0.5003], ["Cu", "2n", 0.4498, 0.5, 0.8479], ["Fe", "1f", 0, 0.5, 0.5], ["O", "1c", 0, 0, 0.5], ["O", "1h", 0.5, 0.5, 0.5], ["O", "2m", 0.125, 0, 0.8769], ["O", "2m", 0.21, 0, 0.1269], ["O", "2m", 0.4601, 0, 0.875], ["O", "2n", 0.0449, 0.5, 0.1277], ["O", "2n", 0.0548, 0.5, 0.6666], ["O", "2n", 0.1796, 0.5, 0.5008], ["O", "2n", 0.2816, 0.5, 0.3378], ["O", "2n", 0.2904, 0.5, 0.8695], ["O", "2n", 0.3734, 0.5, 0.1258], ["O", "2n", 0.3908, 0.5, 0.6629]], "relaxed_in": "r²SCAN+U (U = 2.5 eV on Fe)", "starting_structure": "a calculated one from the Materials Project"}, "values": {"magnetic_order": "antiferromagnetic", "kind_of_order_is_decided_in_this_method": true, "net_moment_μB_per_formula_unit": 0.0, "site_moments_μB": {"Cu1": [0.51, -0.51], "Cu2": [0.11, -0.11], "Cu4": [0.44, -0.44], "Fe": [3.42, -3.42]}, "list_of_orders": [{"order": "the ground state's order (spins opposed in all of the Fe–Fe pairs at 3.72 Å, none at 11.55 Å and all at 11.99 Å)", "energy_meV_per_magnetic_atom": -17.0}, {"order": "spins opposed in all of the Fe–Fe pairs at 3.72 Å, all at 11.55 Å and none at 11.99 Å", "energy_meV_per_magnetic_atom": -11.0}, {"order": "spins opposed in all of the Fe–Fe pairs at 3.72 Å, all at 11.55 Å and all at 11.99 Å", "energy_meV_per_magnetic_atom": -10.2}, {"order": "parallel spins on Fe with Cu1 opposed", "energy_meV_per_magnetic_atom": 0}]}, "ground_state": {"method": "r²SCAN+U", "program": "dft", "energy_above_hull_meV_per_atom": 21}, "notes_on_the_results": {"notes": ["By their coarse meshes of k-points, the list's energies can be several meV off.", "Spins are opposed in all of the Cu1–Cu1 pairs at 3.74 Å and in all of the Fe–Fe pairs at 3.74 Å. The spins form alternating (011) layers, 1.1 to 1.2 Å apart. The pairs that O bridges at over 140° are Cu–O–Cu at 3.74 Å (160 to 161°) and 3.85 Å (166°), all opposed; Fe–O–Fe at 3.74 Å (180°), all opposed; and Cu–O–Fe at 3.95 Å (180°), all opposed.", "This is the lowest state found from 21 collinear starts. The list's distances and energies, per magnetic atom, are from rougher runs with fewer k-points, on the structure relaxed from parallel spins. With the two compared states relaxed and with the full k-points, this state lies 23 meV per magnetic atom below the state whose large Fe spins are parallel. The list leaves out further states, from +0.5 up. The atoms that count as magnetic here are 1/4 of the Cu and all of the Fe.", "The electrons with a U may settle in several states, and this is the lowest that a search found in this cell.", "The crystal comes out as a metal with its U, which suits insulators: a U favours moments, and an order of charges or orbitals that would open a gap can be missed."]}}